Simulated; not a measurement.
{"formula": "Ca2Ge7O16", "space_group": "P-4b2", "property": "point defect", "of": {"defect": "Pm on Ca's site"}, "method": {"name": "r²SCAN supercell at one k-point, searched from several starting structures in PBEsol, corrected for its size, and set against HSE06's band edges, with the energies of the states that are stable or nearly so from a larger supercell of 200 atoms, with the 4f electrons of Pm held in the core, as many as Pm³⁺ has", "program": "VASP 6.6.1, with our DFT code for the band edges and the permittivity, and pydefect 0.10.1 for the correction", "known_error": "This sort of defect wasn't checked systematically, but donors' levels deeper than 0.1 eV were 0.4 eV from measured ones on average, and anion vacancies' 0.6 eV; any level at which the 4f shell of Pm gains or loses an electron is missing, and so is any charge that needs one; formation energies were 0.5 eV off for Schottky and Frenkel pairs, nearly all in halides, and a like calculation of neutral oxygen vacancies was 0.8 eV off; those tests had no larger supercell."}, "notes": ["Charges from +1 to −1 were calculated, in a supercell of 100 atoms whose images lie 9.3 Å apart. There, at one mean-value k-point, away from Γ, VASP relaxed 13 defect structures with PBEsol, and then, with r²SCAN, the best at each charge that the defect held. A relaxation stops, often at its first step in the second functional, once it is predicted to gain under 4 meV more in the first or 8 meV in the second, and that gain is counted. One that runs out of steps may have up to 50 meV left. The size correction (after Kumagai and Oba) uses a static permittivity of 9.4 to 9.6 by axis.", "This Pm has its usual valence at a charge of +1, so at −1 the last electrons may be trapped on the host's atoms beside it. Only the nearest neighbours are listed, so longer bonds may be left out. HSE06 often makes so wide a gap too narrow, by a few tenths of an eV or, in the widest, by over 2 eV, so levels may lie further from one edge or both than is given, and one just inside the true gap may be missed. The edges' error also passes into the formation energies of charged states, and of those with a shallow or localised carrier.", "The remaining notes are on the crystal's structure and ground state.", "The gap in r²SCAN is typically 20 to 30% too narrow, by our tests."], "caution": "Some of these results are doubtful; see the notes after them.", "values": {"host_band_gap_eV": 5.05, "stable_charges": [1], "further_charges_may_be_stable": true, "transition_levels": [], "formation_energy_with_fermi_level_at_valence_band_top_eV": {"+1": -3.38}, "formation_energy_with_fermi_level_in_mid_gap_eV": -0.85, "growth_for_these_energies": {"favours_the_defect": "most", "chemical_potentials_from_elements_at_0_K_eV": {"Pm": -5.77, "Ca": -4.64}, "in_equilibrium_with": ["elemental Ge", "solid GeO₂ from the Materials Project", "solid CaGe₂O₅ from the Materials Project", "solid Pm₂Ge₂O₇ (structure by analogy)"]}}, "structure": {"cell": {"a": 11.372, "c": 4.651}, "sites": [["Ca", "4g", 0.1648, 0.6648, 0], ["Ge", "2d", 0, 0.5, 0.5], ["Ge", "4g", 0.3664, 0.8664, 0], ["Ge", "8i", 0.0666, 0.1875, 0.4904], ["O", "8i", 0.001, 0.3833, 0.2519], ["O", "8i", 0.0279, 0.2806, 0.7759], ["O", "8i", 0.0678, 0.8598, 0.3387], ["O", "8i", 0.1698, 0.2343, 0.2311]], "relaxed_in": "r²SCAN", "starting_structure": "a measured one from the Crystallography Open Database"}, "ground_state": {"method": "r²SCAN", "program": "our DFT code", "energy_above_hull_meV_per_atom": 2, "magnetic_order": "none"}, "notes_on_the_results": {"notes": ["Aligned by the mean electrostatic potential, HSE06's valence-band top lies 0.85 eV below r²SCAN's, and its conduction-band bottom 0.35 eV above r²SCAN's, whose gap is 3.86 eV with the supercell's settings. Unless it is said below, a deep level stays put while those edges move, so its depth changes by that edge's shift.", "With r²SCAN, VASP also relaxed the states that are stable or nearly so in a larger supercell, of 200 atoms whose images lie 14.7 Å apart, and corrected them likewise. That changed their energies by +0.02 eV at +1, 0.00 eV at 0 with the electron trapped and +0.01 eV at −1. The results include those changes, while the structures and any other state's energy are the first cell's. Counting from the valence-band top, the first cell alone gave (+1/−1) at 4.97 eV. Not all of that is settled.", "At a charge of +1, it has 8 O at 2.31 to 2.81 Å, where Ca had 8 O at 2.29 to 2.93 Å. At a charge of −1, it has 8 O at 2.22 to 2.67 Å, where Ca had 6 O at 2.29 to 2.51 Å, and one O atom has moved 0.8 Å towards the defect's site.", "These energies put the crystal 2 meV per atom above its competing phases of other formulas, which is within the functional's error, so it is taken as level with them, which narrows the chemical potentials' range or fixes them.", "The 4f electrons of Pm are held in the core, so any band edge, level or trapping that they would bring is left out. At a charge of −1 the extra electrons spread widely from each of the search's usual starting structures that settled in PBEsol, whose conduction band lies too low. So four distorted starting structures were relaxed again at a k-point where that band lies 0.74 eV higher. The lowest structure that kept those electrons localised was relaxed in r²SCAN at the usual k-point, and kept them there too.", "At a charge of −1, but for the move of the conduction-band bottom to HSE06's, electrons are bound hardly more deeply than in the perfect crystal, if at all, and may lie on the host. So that charge isn't counted. Whether a charge more negative than +1 is stable isn't known, since that turns on an energy that this method can't give.", "These numbers aren't settled, and are only for information. With the Fermi level at the valence-band top, the formation energy came out at 6.54 eV at a charge of −1. Counted from the valence-band top, the runs put the level (+1/−1) at 4.96 eV.", "O₂ is taken as no richer than at 1000 K and 1 bar, and all else is at 0 K. With the Fermi level less than 3.38 eV above the valence-band top its energy is below zero, so it would form until it had pushed the Fermi level back."]}, "run_times": {"this_property": ["Our DFT code, r²SCAN single point (50 atoms, 16 k-points): 20 s on 4 vCPUs (AMD EPYC).", "Our DFT code, HSE06 single point with band energies (50 atoms, 8 k-points, bands at 3 k-points): 2.9 min on 16 vCPUs (AMD EPYC).", "Our DFT code, r²SCAN single point with band energies (50 atoms, 32 k-points, bands at 4 k-points): 15 s on 16 vCPUs (AMD EPYC).", "Our DFT code, r²SCAN DFPT Γ-point phonons, permittivity and Born charges with their ground state (50 atoms, 16 k-points, further k-points of its own for the field's response): 3.5 min on 16 vCPUs (AMD EPYC).", "pydefect, finite-size charge corrections, 23 runs: 2 to 3 s each on 4 vCPUs, summing to 57 s.", "Its runs, timed or not, include those on the perfect crystal, and any on an element, but not those behind its hull of competing phases."]}}